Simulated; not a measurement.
{"formula": "MgCo2Ga", "space_group": "P4/mmm", "property": "plasma frequency and Fermi velocity", "method": {"name": "r²SCAN", "program": "Our DFT code and BoltzTraP2 26.3.1", "known_error": "In our tests on 28 metals, its plasma frequencies missed the measured ones by 13% in the median and were mostly too high, most of all in the magnets Fe and FeSn, at 1.7 and 2.6 times the measured."}, "notes": ["BoltzTraP2 interpolated the bands from 325 irreducible k-points. The sums over the Fermi surface are at 300 K, without spin–orbit coupling, averaged over magnetic domains. The plasma frequency is Drude's, unscreened. All electrons are taken to have one mean free path λ, which isn't calculated. Correlations that make electrons heavier are left out.", "These are the figures of the magnetic order that is given, and can change much with that order.", "The remaining notes are on the crystal's structure and ground state.", "r²SCAN puts the magnetic metals Cr, Fe and Co too low in energy beside many of their compounds, so one that has been made can seem unstable, most of all where that element is among its competing phases.", "r²SCAN can give a metal moments that are too large, or that the real one lacks, and can choose the wrong order."], "caution": "The crystal's structure or ground state is in some doubt; see the notes after the results.", "structure": {"cell": {"a": 2.985, "c": 5.874}, "sites": [["Mg", "1a", 0, 0, 0], ["Co", "2h", 0.5, 0.5, 0.2756], ["Ga", "1b", 0, 0, 0.5]], "relaxed_in": "r²SCAN", "starting_structure": "a calculated one from the Alexandria database"}, "values": {"plasma_frequency_eV": 3.65, "rms_fermi_velocity_1e5_m_per_s": 3.9, "resistivity_times_mean_free_path_1e-16_ohm_m2": 15.4, "lowest_plasma_frequency_eV": 2.74, "highest_plasma_frequency_eV": 4.03, "resistivity_times_mean_free_path_along_best_axis_1e-16_ohm_m2": 12.7, "resistivity_times_mean_free_path_along_worst_axis_1e-16_ohm_m2": 26.2}, "ground_state": {"method": "r²SCAN", "program": "our DFT code", "energy_above_hull_meV_per_atom": 161, "magnetic_order": "antiferromagnetic"}, "repeats": [{"of": "a sum over the Fermi surface", "report": ["Fermi surface at 300 K, on the structure that our DFT code relaxed, by BoltzTraP2 on VASP's bands in r²SCAN without spin–orbit coupling, averaged over magnetic domains.", "The plasma frequency is 4.11 eV in the ab plane and 2.74 along c, with a root mean square of 3.71. The root-mean-square velocity is 4.02 × 10⁵ m/s. On its own k-mesh and at 300 K, this sum has 0.42 states per eV and atom at the Fermi level.", "With one mean free path for all electrons, the resistivity times that path is 12.6 × 10⁻¹⁶ Ω m² in the ab plane and 27.2 along c, with a harmonic mean of 15.3.", "Each run chooses its own uniform k-mesh, which here has 5,082 points, so part of any difference from another run may be the mesh's."], "run_times": {"this_calculation": ["BoltzTraP2, band interpolation and Boltzmann transport, 3 runs (8 atoms): from 9 s (12 bands, 138 irreducible k-points) to 10 s (12 bands, 792 irreducible k-points) on 4 vCPUs (AMD EPYC), summing to 28 s."]}}], "notes_on_the_results": {"notes": ["The plasma frequency is 4.03 eV in the ab plane and 2.74 along c, with a root mean square of 3.65. On their own k-mesh, these sums have 0.44 states per eV and atom at the Fermi level.", "The resistivity times λ is 12.7 × 10⁻¹⁶ Ω m² in the ab plane and 26.2 along c, with a harmonic mean of 15.4.", "The remaining notes are on the crystal's structure and ground state.", "Another structure of this formula, one built by analogy with a form of MgNi₂Ga, in space group Fm-3m, lies 9 meV per atom below the crystal.", "In its magnetic order, a distortion strains the crystal by up to 2.0%, which is averaged out in the structure that is given."]}, "run_times": {"this_property": ["Our DFT code, r²SCAN single point with band energies, 3 runs (8 atoms, 2,048 k-points, spin-polarised): from 22 s (bands at 138 k-points) to 27 s (bands at 320 k-points) on 16 vCPUs (AMD EPYC), summing to 76 s.", "BoltzTraP2, band interpolation and Boltzmann transport, 2 runs (8 atoms): 8 s (12 bands, 138 irreducible k-points) and 9 s (10 bands, 325 irreducible k-points) on 4 vCPUs (Intel Xeon).", "Together these used 21 vCPU-minutes."]}}